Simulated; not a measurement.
{"formula": "Mg2InNbO6", "space_group": "R3", "property": "band gap under pressure", "method": {"name": "r²SCAN, from cells of slightly less and more volume with the shape and atoms relaxed, at 0 K", "program": "dft", "known_error": "In our tests of r²SCAN on nine mostly stiff crystals without moments, the gap's dE/d ln V was on average 1.0 eV from the measured one and its dE/dP 7 meV per GPa, though a soft crystal's error per GPa can be many times that."}, "notes": ["The remaining notes are on the crystal's structure and ground state.", "In a wide-gap oxide of Ti, V, Nb, Ta, Mo or W, the gap in r²SCAN is typically 0 to 15% below the measured edge of absorption, by our tests."], "structure": {"cell": {"a": 5.243, "c": 14.12}, "sites": [["Mg", "3a", 0, 0, 0], ["Mg", "3a", 0, 0, 0.4976], ["In", "3a", 0, 0, 0.7128], ["Nb", "3a", 0, 0, 0.207], ["O", "9b", 0.01, 0.7148, 0.1064], ["O", "9b", 0.0275, 0.3426, 0.2678]], "relaxed_in": "r²SCAN", "starting_structure": "a calculated one from the Alexandria database"}, "values": {"gap_slope_with_pressure_meV_per_GPa": 14.3, "gap_slope_with_log_volume_eV": -2.34, "least_direct_gap_slope_with_log_volume_eV": -2.58, "hydrostatic_bulk_modulus_GPa": 164}, "ground_state": {"method": "r²SCAN", "program": "dft", "energy_above_hull_meV_per_atom": 26, "band_gap_eV": 3.84, "magnetic_order": "none"}, "notes_on_the_results": {"notes": ["With 2% less and more volume (steps of 0.02 in ln V), and the shape and atoms relaxed, the pressure changes by +3.41 and −3.14 GPa, which is a bulk modulus of 164 GPa. Each 1% of volume changes a by 0.30% and c by 0.40%.", "The r²SCAN gap changes by +45 meV when squeezed and by −48 meV when stretched, so dE/d ln V is −2.34 eV and dE/dP is 14.3 meV per GPa.", "The least direct gap changes by +51 meV when squeezed and by −52 meV when stretched, so its dE/d ln V is −2.58 eV and its dE/dP is 15.7 meV per GPa."]}, "run_times": {"this_property": ["r²SCAN relaxation in a fixed cell, 5 runs (10 atoms, 7×7×7 k-mesh): from 7 s (1 step) to 15 s (6 steps) on 16 vCPUs (AMD EPYC), summing to 56 s.", "r²SCAN single point with band energies, 3 runs (10 atoms, 98 k-points, bands at 53 k-points): 10 to 13 s each on 4 vCPUs (AMD EPYC), summing to 34 s.", "Together these used 17 vCPU-minutes."]}}